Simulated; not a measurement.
{"formula": "Li4GeO4", "space_group": "Cmcm", "property": "vacancy", "of": {"defect": "Ge vacancy", "charge": 0}, "method": {"name": "r²SCAN supercell, relaxed in a fixed cell", "program": "dft", "known_error": "In 25 pure metals the vacancy's energy was 0.3 eV from the measured one on average and up to 1.1 eV off, and five vacancies other than O's in compounds with a gap were 0.2 to 1.1 eV too low; no alloy or metallic compound was checked, and of magnetic compounds only two oxides, whose O vacancies were 0.3 and 0.9 eV too high."}, "notes": ["It is in a supercell of 108 atoms that repeats every 9.8 Å.", "In the compound the chemical potential of Ge is at most its element's, and wherever it is lower, the vacancy costs less by as much.", "Only the neutral defect was calculated, though in a crystal with a gap a charged one may cost less.", "The remaining notes are on the crystal's structure and ground state.", "The gap in r²SCAN is typically 20 to 30% too narrow, by our tests."], "caution": "Some of these results are doubtful; see the notes after them.", "values": {"formation_energy_with_its_atom_put_in_its_element_eV": 9.98, "element_as": "Ge (space group Fd-3m)", "change_of_net_moment_muB": 0.0}, "structure": {"cell": {"a": 7.754, "b": 7.307, "c": 6.038}, "sites": [["Li", "8e", 0.1612, 0, 0], ["Li", "8g", 0.1474, 0.2721, 0.25], ["Ge", "4c", 0, 0.6601, 0.25], ["O", "8f", 0, 0.2042, 0.5067], ["O", "8g", 0.1951, 0.5366, 0.25]], "relaxed_in": "r²SCAN", "starting_structure": "a measured one from the Crystallography Open Database"}, "ground_state": {"method": "r²SCAN", "program": "dft", "energy_above_hull_meV_per_atom": 0, "magnetic_order": "none"}, "notes_on_the_results": {"notes": ["With no atom moved, it would take 15.37 eV in a run without spin, and perhaps far less with spin.", "Relaxing moves the nearest atoms: 4 O by between 0.84 Å inwards and 0.31 Å outwards. That counts only the distance from the site, and the whole move is up to 1.51 Å. The distances that shorten by 0.4 Å or more, to under 3.6 Å, are 2 Li–Li from 2.69 to 2.23 Å, 2 Li–O from 3.35 to 1.79 Å, 2 Li–Li from 3.43 to 2.70 Å, 2 Ge–Li from 3.06 to 2.63 Å, 2 Li–Li from 4.49 to 2.71 Å, 1 Li–Li from 6.04 to 2.76 Å and 21 more, which may include new bonds. Further out, 2 Li move by 2.0 Å.", "The crystal's gap in r²SCAN is 5.04 eV, and the vacancy leaves 2.0 electrons in it, about 0.6 eV above the valence band, and 2.0 empty states in it, about 4.4 eV above the valence band. Further filled levels lie up to about 0.3 eV above the valence band.", "A learned potential (PET-OMat) gave DFT its first guess. It also pushed the atoms around this vacancy to look for other minima, and the lowest that it reached in that way led DFT to a higher form. Seven further starting structures for DFT had a new bond or two between the vacancy's anions, or one anion moved into the empty site. One of the second kind gave the lowest form. Also relaxed: the same site from a starting structure with bonded anions, 0.20 eV higher (its largest move is Li's 3.28 Å, its shortest new contact is O–O at 1.52 Å and its highest filled level lies about 0.6 eV above the valence band); the same site from a starting structure with bonded anions, 0.36 eV higher (its largest move is Li's 2.24 Å, its shortest new contact is O–O at 1.45 Å and its highest filled level lies about 1.4 eV above the valence band); the same site from a starting structure with an anion in the empty site, 0.40 eV higher (its largest move is Li's 2.55 Å, its shortest new contact is O–O at 1.45 Å and its highest filled level lies about 1.4 eV above the valence band); the same site from a starting structure with bonded anions, 0.74 eV higher; the same site from a pushed guess, 1.03 eV higher; the same site from a starting structure with bonded anions, 1.57 eV higher; the same site from the undistorted crystal, 1.81 eV higher; the same site from a starting structure with bonded anions, 1.84 eV higher.", "The remaining notes are on the crystal's structure and ground state.", "Learned potentials relaxed some other structures of this formula and put them higher, and DFT didn't calculate them, so one may still be lower."]}, "run_times": {"this_property": ["The learned potential PET-OMat, relaxations of a supercell with a vacancy (107 atoms, 1 defect position): 3.5 min on 16 vCPUs (AMD EPYC).", "r²SCAN relaxation in a fixed cell, 14 runs (9 k-points): from 33 s (108 atoms, 5 steps) to 5.0 min (107 atoms, 21 steps) on 16 vCPUs (Intel Xeon), summing to 24 min.", "r²SCAN single point, 23 runs (107 atoms): from 32 s to 99 s (both of those: 9 k-points, spin-polarised) on 16 vCPUs (Intel Xeon), summing to 23 min.", "r²SCAN single point, 2 runs (18 atoms): 6 s (54 k-points) and 7 s (108 k-points) on 4 vCPUs (Intel Xeon).", "Together these used 13 vCPU-hours.", "Its runs, timed or not, include those on the perfect crystal, but not any shared ones behind its element's energy."]}}